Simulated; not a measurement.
{"formula": "PaTiBr6", "space_group": "C2/m", "property": "relaxed structure and formation energy", "method": {"name": "r²SCAN+U+rVV10 (U = 1.4 eV on Ti)", "program": "dft", "known_error": "On oxides and halides with a U in our tests, it missed measured formation enthalpies by 0.03 eV per atom and volumes by 2% on average."}, "notes": ["The values with spin–orbit coupling rest on a further run, with no atom moved and the spins started along c. All the others leave it out. With Pa to Cm we haven't tested the coupling's effect on the formation energy against measurement, and it can differ much between functionals and between programs.", "The hull is built from a list of measured and predicted phases of these elements, in the same method. Most of those were relaxed by a learned potential and then loosely by DFT, which in a few left the potential's cell as it was.", "The energies of the metals with a U, and of O₂, F₂ and Cl₂, each have a shift that is fitted to measured formation enthalpies.", "A label such as Br1 counts that element's sites, in the structure's order.", "Our list of phases has no other structure of this formula, so none was compared.", "Few compounds of Pa have been made, so a missing competing phase is likelier than usual.", "A partly filled 5f shell has several states in r²SCAN, and a calculation can end in one that is up to 0.1 eV per atom above the lowest, with another gap and another ranking of the magnetic orders.", "The moments on protactinium are the spins alone, without the orbital moment, which opposes the spin and is usually as large or larger. The real moments on protactinium, and their order, may be quite different, or they may vanish.", "Protactinium has no stable isotope, so this crystal is radioactive.", "With spin–orbit coupling a gap in r²SCAN+U+rVV10 is usually too narrow, so it needn't be nearer the real one than the gap without.", "r²SCAN+U+rVV10 can choose the wrong magnetic order, or give one to a crystal that really has none."], "caution": "Some of these results are doubtful; see the notes after them.", "structure": {"cell": {"a": 6.769, "b": 11.77, "c": 6.768, "beta": 108.81}, "sites": [["Pa", "2a", 0, 0, 0], ["Ti", "2d", 0, 0.5, 0.5], ["Br", "4i", 0.252, 0, 0.7453], ["Br", "8j", 0.2385, 0.3363, 0.741]], "relaxed_in": "r²SCAN+U+rVV10 (U = 1.4 eV on Ti)", "before_relaxation": {"source": "a calculated one from the Alexandria database", "space_group": "C2/m", "cell": {"a": 6.686, "b": 13.646, "c": 6.689, "beta": 109.37}, "sites": [["Pa", "2a", 0, 0, 0], ["Ti", "2d", 0, 0.5, 0.5], ["Br", "4i", 0.2561, 0, 0.7435], ["Br", "8j", 0.2355, 0.3572, 0.7359]]}}, "values": {"formation_energy_eV_per_atom": -1.577, "energy_above_hull_meV_per_atom": 27, "band_gap_eV": 1.09, "gap_is_direct": true, "least_direct_gap_eV": 1.09, "density_g_per_cm3": 4.93, "volume_Å3_per_atom": 31.9, "magnetic_order": "ferromagnetic", "kind_of_order_is_decided_in_this_method": false, "net_moment_μB_per_formula_unit": 3.0, "formation_energy_with_spin_orbit_eV_per_atom": -1.571, "band_gap_with_spin_orbit_eV": 0.92, "dimensions_of_bonding": 2, "is_polar": false, "nearest_neighbours_Å": {"Ti–Br": 2.7, "Pa–Br": 2.79}, "neighbours": {"Pa": "6 Br (2 at 2.79 and 4 at 2.81 Å) [PaBr₆ octahedron, angles 86 to 94°]", "Ti": "6 Br (4 at 2.70 and 2 at 2.71 Å) [TiBr₆ octahedron]", "Br1": "1 Ti at 2.71 Å and 1 Pa at 2.79 Å", "Br2": "1 Ti at 2.70 Å and 1 Pa at 2.81 Å"}, "shortest_distances_of_other_pairs_Å": {"Pa–Ti": 3.94}, "lowest_mixture_of_other_formulas": [{"formula": "PaBr4", "space_group": "I4_1/a", "share_of_atoms": 0.625, "formation_energy_eV_per_atom": -1.688, "structure_is_by_analogy": true}, {"formula": "TiBr2", "space_group": "P-3m1", "share_of_atoms": 0.375, "formation_energy_eV_per_atom": -1.465, "structure_is_from": "the Materials Project"}], "energy_above_that_mixture_meV_per_atom": 27}, "notes_on_the_results": {"notes": ["DFT reaches this structure both by itself and after a learned potential has taken the relaxation's first steps. No distortion of lower symmetry was looked for, except any that an order of spins or orbitals brings, so the crystal may be unstable against one.", "Through its 6 Br, Pa shares edges with 2 Ti, and corners with 2 Ti. Through its 6 Br, Ti shares edges with 2 Pa, and corners with 2 Pa.", "The strongest bonds, judged by their lengths, form layers, and the shortest contact between those is Br–Br at 3.89 Å.", "The formation energy is relative to tetragonal Pa, Ti's fitted energy and solid Br₂.", "The PaBr₄ in the mixture lies 4 meV per atom below a measured form, which is in space group I4_1/amd (COD 1527192).", "The magnetic order is undecided, since the lowest states are too close to rank with confidence.", "Occupations of the d shells' natural orbitals, out of 1 for each spin, with U = 1.4 eV on Ti: Ti, majority 0.98, 0.91, 0.16, 0.13, 0.05 and minority 0.14, 0.12, 0.04 × 2, 0.03.", "The electrons with a U may settle in several states, and this is the lowest that a search found in this cell.", "The band gap is direct, at the zone-boundary point k = (0, 0, 0.5). Both edges of the gap belong to the majority spin. The valence bands are as high at the zone-boundary point k = (0, 1, 0.5), to within 0.01 eV. r²SCAN puts the filled 5f levels of protactinium too high and the empty ones too low, so the real gap may be much wider than r²SCAN's, as it was by 1.5 to 2 eV in our tests of three dioxides. Here k is in the reciprocal axes of the conventional cell."]}, "run_times": {"relaxation_and_ground_state": ["The learned potential PET-MAD, first guess at the structure, which DFT may not use (8 atoms): 16 s on 4 vCPUs (AMD EPYC).", "r²SCAN+U+rVV10 single point, 14 runs: from 24 s (8 atoms, 3×3×3 k-mesh, spin-polarised, light settings) to 1.8 min (8 atoms, 36 k-points, spin-polarised) on 4 vCPUs (Intel Xeon), summing to 12 min.", "r²SCAN+U+rVV10 single point, 13 runs (spin-polarised, light settings): from 8 s (16 atoms, 20 k-points) to 45 s (16 atoms, 72 k-points) on 16 vCPUs, summing to 4.4 min.", "r²SCAN+U+rVV10 search for the lowest filling of the orbitals, 3 runs (8 atoms, 12 k-points, spin-polarised, light settings): 25 to 52 s each on 4 vCPUs (Intel Xeon), summing to 2.1 min.", "r²SCAN+U+rVV10 relaxation, 8 runs (spin-polarised): from 20 s (8 atoms, 3×3×3 k-mesh, 2 steps) to 5.8 min (32 atoms, 60 k-points, 2 steps) on 16 vCPUs, summing to 12 min.", "r²SCAN+U+rVV10 single point with band energies, 3 runs (8 atoms, 240 k-points, spin-polarised): from 23 s (bands at 17 k-points) to 37 s (bands at 72 k-points) on 16 vCPUs (Intel Xeon), summing to 87 s.", "r²SCAN+U+rVV10 single point with band energies (8 atoms, 3×3×3 k-mesh, bands at 14 k-points, spin-polarised): 30 s on 4 vCPUs (Intel Xeon).", "r²SCAN+U+rVV10+SOC single point with band energies, 2 runs (8 atoms, 3×3×3 k-mesh): 47 s (bands at 14 k-points) and 3.9 min (with a search for the band edges over many further k-points) on 16 vCPUs (Intel Xeon).", "Together these used 6.9 vCPU-hours."]}}